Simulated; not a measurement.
{"series": "TiCpCl3* + H* → TiCl3* + CpH* (CpH is cyclopentadiene, C5H6) (Cp is cyclopentadienyl, C5H5), on the clean faces of conductors", "what_changes": "the face", "about": "These values are gathered from the members' own records, and the series may have further members that aren't given here. A pair of members is compared in the methods that have both. The methods disagree on it if two put it in opposite orders, each by more than any stated margin, and it's otherwise too close to tell if one is within that margin. Signs are counted likewise. A percentage is null where the mean size is within the margin. Agreement between methods doesn't show that they're right.", "quantities": [{"quantity": "the reaction's energy, in eV", "methods_and_checks": ["Plane-wave PAW DFT. rev-vdW-DF2 made the structures and vibrations, from starts that learned potentials proposed, and r²SCAN+rVV10, optB88-vdW and RPBE are single points on those structures. optB88-vdW is close kin to rev-vdW-DF2, so their agreement shows little, and RPBE has no dispersion, so it binds large fragments too weakly. A star marks what is adsorbed. Each fragment is alone in its cell on a clean face, where a film that grows is crowded and rough. Energies are electronic, with no zero-point energy unless they say so. Against 9 binding energies of H, O and small molecules on Ru, Rh and Ir, derived from measurements, the mean absolute error was 0.33 eV (29% of the mean size) in rev-vdW-DF2, 0.49 (43%) in r²SCAN+rVV10, 0.33 (29%) in optB88-vdW and 0.29 (25%) in RPBE. In rev-vdW-DF2, all of them were too strong. RPBE's error is mostly that of NH₃ and two alkanes, which it binds too weakly or not at all. In rev-vdW-DF2, 7 differences between them of over 0.2 eV (0.61 on average) were 25% off, and 100% had the right sign. So rev-vdW-DF2 missed our pass mark (0.2 eV and 25%, with differences under 50% off and 85% right in sign). Trends between faces are barely tested. No measured case had a halogen, a precursor or a large ligand, or was on Mo or a compound. In all 26 whole reactions that were checked against tabulated enthalpies (of metal halides, carbonyls and RuO₄), all four methods put the way from the gaseous precursor to the film too far uphill, by a mean 1.6 to 1.9 eV a molecule (47% to 57% of the mean size). Their spread doesn't show this error, and how it's shared among the steps is unknown."], "members": [{"member": "Al₃Ti(110)", "note": "TiCpCl3* is taken as it lands from the gas, with no full bond from its Ti to the slab. A form with one may be much lower, and may be the one in which it lands on another face. TiCpCl3* has a moment in r²SCAN+rVV10 that differs from rev-vdW-DF2's by over 2 μB, so that energy may include the slab's own magnetism. TiCl3* has a moment in r²SCAN+rVV10 that differs from rev-vdW-DF2's by over 2 μB, so that energy may include the slab's own magnetism.", "rev-vdW-DF2": -0.21, "r²SCAN+rVV10": -0.08, "optB88-vdW": -0.12, "RPBE": 0.13}, {"member": "C49-TiSi₂(021)", "note": "TiCpCl3* is taken as it lands from the gas, with no full bond from its Ti to the slab. A form with one may be much lower, and may be the one in which it lands on another face. TiCl3* moves an atom of the slab by 1.33 Å, so it doesn't simply lie on the face as that was cut.", "rev-vdW-DF2": -0.56, "r²SCAN+rVV10": -0.4, "optB88-vdW": -0.57, "RPBE": -0.02}, {"member": "C54-TiSi₂(111)", "note": "TiCpCl3* is taken as it lands from the gas, with no full bond from its Ti to the slab. A form with one may be much lower, and may be the one in which it lands on another face.", "rev-vdW-DF2": 0.29, "r²SCAN+rVV10": 0.41, "optB88-vdW": 0.28, "RPBE": 0.57}, {"member": "C54-TiSi₂(131)", "rev-vdW-DF2": -0.73, "r²SCAN+rVV10": -0.8, "optB88-vdW": -0.72, "RPBE": -0.92}, {"member": "TiN(100)", "note": "TiCpCl3* is taken as it lands from the gas, with no full bond from its Ti to the slab. A form with one may be much lower, and may be the one in which it lands on another face. ", "rev-vdW-DF2": -0.16, "r²SCAN+rVV10": 0.2, "optB88-vdW": -0.08, "RPBE": 0.54}, {"member": "TiSi(210)", "rev-vdW-DF2": 0.32, "r²SCAN+rVV10": 0.39, "optB88-vdW": 0.43, "RPBE": 0.43}, {"member": "Ti₅Si₃(0001)", "note": "TiCpCl3* is taken as it lands from the gas, with no full bond from its Ti to the slab. A form with one may be much lower, and may be the one in which it lands on another face. TiCpCl3* has no spin in r²SCAN+rVV10, which would make the slab a stronger magnet. Its energy includes rev-vdW-DF2's change with spin less the clean slab's, of -0.01 eV. TiCpCl3* had the program's warning on its electronic state: unconfirmed state. H* has no spin in r²SCAN+rVV10, which would make the slab a stronger magnet. Its energy includes rev-vdW-DF2's change with spin less the clean slab's, of -0.03 eV. H* had the program's warning on its electronic state: changed order, unconfirmed state. TiCl3* has no spin in r²SCAN+rVV10, which would make the slab a stronger magnet. Its energy includes rev-vdW-DF2's change with spin less the clean slab's, of -0.03 eV. TiCl3* had the program's warning on its electronic state: changed order, unconfirmed state. CpH* has no spin in r²SCAN+rVV10, which would make the slab a stronger magnet. Its energy includes rev-vdW-DF2's change with spin less the clean slab's, of -0.01 eV. CpH* had the program's warning on its electronic state: unconfirmed state.", "rev-vdW-DF2": -0.5, "r²SCAN+rVV10": -0.42, "optB88-vdW": -0.27, "RPBE": 0.08}, {"member": "γ-TiAl(110)", "note": "TiCpCl3* is taken as it lands from the gas, with no full bond from its Ti to the slab. A form with one may be much lower, and may be the one in which it lands on another face. TiCpCl3* has a moment, but r²SCAN+rVV10 would make the whole slab a magnet. So that method ran without spin, and its energy includes rev-vdW-DF2's change with spin, of -0.10 eV. TiCpCl3* has a moment in RPBE that differs from rev-vdW-DF2's by over 2 μB, so that energy may include the slab's own magnetism. TiCl3* has a moment, but r²SCAN+rVV10 would make the whole slab a magnet. So that method ran without spin, and its energy includes rev-vdW-DF2's change with spin, of -0.01 eV. TiCl3* has a moment in RPBE that differs from rev-vdW-DF2's by over 2 μB, so that energy may include the slab's own magnetism.", "rev-vdW-DF2": 0.26, "r²SCAN+rVV10": 0.3, "optB88-vdW": 0.34, "RPBE": 0.59}]}, {"quantity": "the barrier, as the rise from the reactants to the highest of them, the top and the products, in eV"}]}